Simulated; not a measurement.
{"formula": "PdF2", "space_group": "P2_1/c", "property": "one free layer's structure and bands, and the energy to peel it off the crystal", "method": {"name": "r²SCAN+rVV10, with HSE06 for the gap that is marked so", "program": "dft", "known_error": "In our tests its exfoliation energies lay within the wide scatter of measurements for three crystals and 35% under the one measurement for a fourth, the gaps of 11 monolayers were on average a fifth narrower than tunnelling spectra give on a substrate (which itself narrows them), and the ionisation energies of three dichalcogenides were within 0.15 eV of the usual values on a substrate, so that with the narrow gaps their affinities came out 0.4 to 0.6 eV too large, while wide-gap BN's ionisation energy was 1.5 eV too small. Those tests were all without HSE06."}, "notes": ["Energies are for each Å² that the layer has in the crystal.", "The layer's values leave out spin–orbit coupling.", "The shortest contact between the crystal's layers is F–F.", "The layer was relaxed with about 14 Å of vacuum between its images, keeping its symmetry, and wasn't tested for distortions or unstable vibrations. Its cell is converged to about 0.3% by its stress, with any steps made between relaxations in fixed cells.", "The space group and the ground state are the bulk crystal's, as are the sizes of the errors in the later notes, though their warnings about the method hold for the layer too."], "caution": "Some of these results are doubtful; see the notes after them.", "values": {"exfoliation_energy_meV_per_Å2": 23.9, "exfoliation_energy_meV_per_atom": 84, "layer_band_gap_eV": 1.33, "layer_gap_is_direct": false, "layer_least_direct_gap_eV": 1.54, "layer_valence_top_at": "S", "layer_conduction_bottom_at": "Γ", "layer_band_gap_hse06_eV": 3.17, "layer_ionisation_energy_eV": 7.4, "layer_electron_affinity_eV": 6.07, "layer_magnetic_order": "none", "layer_thickness_between_outermost_nuclei_Å": 2.14, "layer_strain_when_freed_percent": {"least": -5.1, "greatest": 0.1}, "layer_spacing_in_the_crystal_Å": 3.8, "shortest_contact_between_layers_Å": 2.82}, "structure": {"free_layer": {"layer_group_in_its_standard_setting": "pman", "cell": {"a": 3.567, "b": 5.631, "gamma": 90.0}, "columns": ["element", "x", "y", "height_Å"], "atoms": [["Pd", 0.0, 0.0, 0.0], ["Pd", 0.5, 0.5, 0.0], ["F", 0.75, 0.25, -1.069], ["F", 0.75, 0.75, -1.069], ["F", 0.25, 0.25, 1.069], ["F", 0.25, 0.75, 1.069]], "relaxed_in": "r²SCAN+rVV10"}, "bulk_crystal": {"cell": {"a": 4.103, "b": 3.761, "c": 5.624, "beta": 111.98}, "sites": [["Pd", "2a", 0, 0, 0], ["F", "4e", 0.272, 0.2358, 0.8178]], "relaxed_in": "r²SCAN+rVV10", "starting_structure": "a calculated one from the Open Quantum Materials Database"}}, "ground_state": {"method": "r²SCAN+rVV10", "program": "dft", "energy_above_hull_meV_per_atom": 74, "magnetic_order": "none"}, "notes_on_the_results": {"notes": ["Where the edges lie is less sure than the gap, since other valleys may come close.", "In HSE06, by the DFT code, at the same positions and without spin–orbit coupling, the layer's gap is 3.17 eV, indirect by 0.21 eV. The crystal's gap in HSE06 is 2.70 eV.", "The remaining notes are on the crystal's structure and ground state.", "The crystal lies 74 meV per atom above another structure of this formula, a measured one (COD 1008246) in space group Pa-3.", "Another structure of this formula, a measured one (COD 2310524) in space group P4_2/mnm, lies 56 meV per atom below the crystal.", "In our tests on compounds of Rh, Ir, Pd, Pt or Au with oxygen or a halogen, so narrow a gap in r²SCAN+rVV10 was typically 45 to 65% narrower than HSE06's, which may itself be too wide."]}, "run_times": {"this_property": ["r²SCAN+rVV10 single point, 10 runs (6 atoms): from 10 s (28 k-points, cell with vacuum) to 12 s (480 k-points) on 4 vCPUs (AMD EPYC), summing to 1.9 min.", "r²SCAN+rVV10 single point (6 atoms, 480 k-points): 6 s on 16 vCPUs (AMD EPYC).", "r²SCAN+rVV10 relaxation in a fixed cell, 6 runs (6 atoms, 48 k-points, cell with vacuum): from 7 s to 8 s (both of those: 4 steps) on 16 vCPUs (AMD EPYC), summing to 45 s.", "r²SCAN+rVV10 single point with band energies, 3 runs (6 atoms, 28 k-points, cell with vacuum): from 9 s (bands at 7 k-points) to 14 s (bands at 57 k-points) on 4 vCPUs (AMD EPYC), summing to 36 s.", "HSE06 single point (6 atoms, 64 k-points, cell with vacuum): 16 s on 16 vCPUs (AMD EPYC).", "HSE06 single point with band energies (6 atoms, 180 k-points, bands at 2 k-points): 9 s on 16 vCPUs (AMD EPYC).", "Together these used 30 vCPU-minutes."]}}